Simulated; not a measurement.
{"formula": "MgCO3", "space_group": "R-3c", "property": "point defect", "of": {"defect": "interstitial Cu"}, "method": {"name": "HSE06 supercell at one k-point, with the atoms held where r²SCAN left them after a search in PBEsol, and corrected for its size", "program": "VASP 6.6.1, with our DFT code for the band gap and the permittivities, and pydefect 0.10.1 for the correction", "known_error": "Twelve levels of V to Ni in five semiconductors, none an oxide or halide, lay 0.2 eV too near the valence band on average and up to 0.75."}, "notes": ["Charges from +3 to −1 were calculated, in a supercell of 110 atoms whose images lie 10.3 Å apart. There, at one mean-value k-point, away from Γ, VASP relaxed twelve defect structures with PBEsol, and then, with r²SCAN, the best at each charge that the defect held. A relaxation stops, often at its first step in the second functional, once it is predicted to gain under 4 meV more in the first or 8 meV in the second, and that gain is counted. One that runs out of steps may have up to 50 meV left. The size correction (after Kumagai and Oba) uses a static permittivity of 5.5 to 7.1 by axis.", "VASP then ran HSE06 on five of the defect's structures and on the perfect cell, with the atoms held. Those are the states that were stable in r²SCAN or might become so, with any other spin that lay lowest in PBEsol but that neither of the two could hold, and the hybrid hasn't tested any other charge. The valence-band top is the perfect cell's highest level, moved by r²SCAN's step from its k-point to the true top, and the gap of 7.2 eV is HSE06's by our DFT code.", "Where Cu has a partly filled d or f shell, its levels are less sure, since its structures and spins come from semilocal functionals, and a hybrid too can misplace such a shell.", "Each charge's spin was chosen at a k-point that splits degenerate levels, and in PBEsol unless another came close there, so a higher one may be the true one. Only its likeliest places were calculated, so a lower one may have been missed. Only the nearest neighbours are listed, so longer bonds may be left out.", "The remaining notes are on the crystal's structure and ground state.", "The gap in r²SCAN is typically 20 to 30% too narrow, by our tests."], "caution": "Some of these results are doubtful; see the notes after them.", "values": {"host_band_gap_eV": 7.16, "stable_charges": [2, 1, 0, -1], "transition_levels": [{"charges": "+2/+1", "above_valence_band_eV": 1.12, "below_conduction_band_eV": 6.05}, {"charges": "+1/0", "above_valence_band_eV": 5.49, "below_conduction_band_eV": 1.67}, {"charges": "0/-1", "above_valence_band_eV": 5.84, "below_conduction_band_eV": 1.33}]}, "structure": {"cell": {"a": 4.636, "c": 14.949}, "sites": [["Mg", "6b", 0, 0, 0], ["C", "6a", 0, 0, 0.25], ["O", "18e", 0.277, 0, 0.25]], "relaxed_in": "r²SCAN", "starting_structure": "a measured one from the Crystallography Open Database"}, "ground_state": {"method": "r²SCAN", "program": "our DFT code", "energy_above_hull_meV_per_atom": 0, "magnetic_order": "none"}, "notes_on_the_results": {"notes": ["As the Fermi level rises through the gap, the defect's charge goes from +2 to +1, then 0, then −1. (+2/+1) lies 1.12 eV above the valence-band top and 6.05 eV below the conduction-band bottom. (+1/0) lies 5.49 eV above the valence-band top and 1.67 eV below the conduction-band bottom. (0/−1) lies 5.84 eV above the valence-band top and 1.33 eV below the conduction-band bottom.", "Counting from the valence-band top, the study from r²SCAN's energies, in the same gap, has (+2/+1) at 1.22 eV; (+1/0) at 5.33 eV; (0/−1) at 5.70 eV.", "At a charge of +1, it has 3 O at 1.91 Å and 1 C at 2.17 Å. At a charge of 0, with one unpaired electron and 55% of the atoms' spin on one C and one Cu, it has 3 O at 1.93 Å, 1 C at 1.94 Å and 1 Mg at 2.30 Å. At a charge of +2, with one unpaired electron and 68% of the atoms' spin on one Cu, it has 3 O at 1.81 to 1.96 Å, and one Mg atom has moved 0.9 Å away from it. At a charge of −1, it has 2 C at 1.81 to 2.36 Å, 1 O at 1.84 Å and 2 Mg at 2.42 Å, and one O atom has moved 0.8 Å away from it.", "In the study in r²SCAN, the last electron at a charge of −1 is bound hardly more deeply, if at all, than one that traps itself in the perfect crystal, which gains 1.32 eV with its self-interaction avoided. So it may belong or pass to the host, and that charge may not be stable. HSE06 often makes so wide a gap too narrow, by a few tenths of an eV or, in the widest, by over 2 eV, so levels may lie further from one edge or both than is given, and one just inside the true gap may be missed.", "The remaining notes are on the crystal's structure and ground state.", "Learned potentials relaxed some other structures of this formula and put them higher, and DFT didn't calculate them, so one may still be lower."]}, "run_times": {"this_property": ["Our DFT code, r²SCAN single point (10 atoms, 100 k-points): 6 s on 4 vCPUs (AMD EPYC).", "Our DFT code, HSE06 single point with band energies (10 atoms, 4×4×4 k-mesh, bands at 4 k-points): 15 s on 16 vCPUs (AMD EPYC).", "Our DFT code, r²SCAN single point with band energies (10 atoms, 200 k-points, bands at 4 k-points): 4 s on 4 vCPUs (AMD EPYC).", "Our DFT code, r²SCAN DFPT Γ-point phonons, permittivity and Born charges with their ground state (10 atoms, 100 k-points, further k-points of its own for the field's response): 9 s on 16 vCPUs (AMD EPYC).", "pydefect, finite-size charge corrections, 18 runs: 2 to 3 s each on 4 vCPUs (AMD EPYC), summing to 53 s.", "Its runs, timed or not, include those on the perfect crystal, and the semilocal search for the defect's structures."]}}